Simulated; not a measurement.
{"formula": "Ca2GaRhO6", "space_group": "P2_1/c", "property": "Bader charges", "method": {"name": "r²SCAN, with Bader's analysis of the density", "program": "our DFT code", "known_error": "In our tests on over 100 crystals, our DFT code's and VASP's mean charges of an element differed by 0.01 e in the median, and by about 0.3 e at most, in perchlorates, where our DFT code's match a calculation with all the electrons."}, "notes": ["A Bader charge is not an oxidation state: in a salt it's usually smaller, and in an alloy it also counts how the atoms share the space.", "Our own script averages the atoms' charges, and gives any maximum of the density on a bond between two like atoms of a non-metal or metalloid to those atoms.", "Electrons between the atoms, as in an electride, count as an atom's unless the density has a maximum there.", "The remaining notes are on the crystal's structure and ground state.", "Without a U, r²SCAN can turn an insulating oxide or halide with moments into a metal.", "r²SCAN can give a metal moments that are too large, or that the real one lacks, and can choose the wrong order."], "caution": "The crystal's structure or ground state is in some doubt; see the notes after the results.", "structure": {"cell": {"a": 5.338, "b": 5.472, "c": 9.277, "beta": 125.03}, "sites": [["Ca", "4e", 0.2607, 0.0526, 0.749], ["Ga", "2a", 0, 0, 0], ["Rh", "2d", 0.5, 0, 0.5], ["O", "4e", 0.1625, 0.0233, 0.2495], ["O", "4e", 0.249, 0.7032, 0.0436], ["O", "4e", 0.3443, 0.2055, 0.0467]], "relaxed_in": "r²SCAN", "starting_structure": "a calculated one from the Alexandria database"}, "values": {"mean_charges_e": {"Ca": 1.6, "Ga": 2.02, "Rh": 1.79, "O": -1.17}, "mean_basin_volumes_Å3": {"Ca": 11.1, "Ga": 6.8, "Rh": 10.1, "O": 12.0}}, "ground_state": {"method": "r²SCAN", "program": "our DFT code", "energy_above_hull_meV_per_atom": 37, "magnetic_order": "ferromagnetic", "kind_of_order_is_decided_in_this_method": false}, "notes_on_the_results": {"notes": ["The remaining notes are on the crystal's structure and ground state.", "The magnetic order is undecided, since the lowest states are too close to rank with confidence.", "The ground state leaves out spin–orbit coupling, which is strong on Rh, and can change or remove the moments, and with them the order and any gap."]}, "run_times": {"this_property": ["Our DFT code, r²SCAN single point with Bader charges (20 atoms, 392 k-points, spin-polarised): 69 s on 16 vCPUs (AMD EPYC)."]}}